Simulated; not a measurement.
{"formula": "Ti6MnSb2", "space_group": "P-62m", "property": "Bader charges", "method": {"name": "r²SCAN, with Bader's analysis of the density", "program": "our DFT code", "known_error": "In our tests on over 100 crystals, our DFT code's and VASP's mean charges of an element differed by 0.01 e in the median, and by about 0.3 e at most, in perchlorates, where our DFT code's match a calculation with all the electrons."}, "notes": ["Sites are numbered by element in the order of the structure's list, and are given only where an element's atoms differ by 0.05 e or more.", "A Bader charge is not an oxidation state: in a salt it's usually smaller, and in an alloy it also counts how the atoms share the space.", "Our own script averages the atoms' charges, and gives any maximum of the density on a bond between two like atoms of a non-metal or metalloid to those atoms.", "Electrons between the atoms, as in an electride, count as an atom's unless the density has a maximum there.", "The values leave out spin–orbit coupling.", "The remaining notes are on the crystal's structure and ground state.", "r²SCAN can give a metal moments that are too large, or that the real one lacks, and can choose the wrong order."], "caution": "The crystal's structure or ground state is in some doubt; see the notes after the results.", "structure": {"cell": {"a": 7.27, "c": 3.48}, "sites": [["Ti", "3f", 0.3899, 0, 0], ["Ti", "3g", 0.7606, 0, 0.5], ["Mn", "1a", 0, 0, 0], ["Sb", "2d", "1/3", "2/3", 0.5]], "relaxed_in": "r²SCAN", "starting_structure": "a calculated one from the Open Quantum Materials Database"}, "values": {"mean_charges_e": {"Ti": 0.99, "Mn": -2.28, "Sb": -1.82}, "charges_of_unlike_sites_e": {"Ti1": 1.02, "Ti2": 0.95}, "mean_basin_volumes_Å3": {"Ti": 12.9, "Mn": 22.9, "Sb": 29.6}}, "ground_state": {"method": "r²SCAN", "program": "our DFT code", "energy_above_hull_meV_per_atom": 34, "magnetic_order": "antiferromagnetic"}, "notes_on_the_results": {"notes": ["The remaining notes are on the crystal's structure and ground state.", "In its magnetic order, a distortion shifts atoms by up to 0.01 Å, which is averaged out in the structure that is given."]}, "run_times": {"this_property": ["Our DFT code, r²SCAN single point with Bader charges (18 atoms, 336 k-points, spin-polarised): 2.5 min on 16 vCPUs (AMD EPYC)."]}}